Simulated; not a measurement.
{"formula": "Ca3MgN2", "space_group": "C2/m", "property": "Bader charges", "method": {"name": "r²SCAN+rVV10, with Bader's analysis of the density", "program": "our DFT code", "known_error": "In our tests on over 100 crystals, our DFT code's and VASP's mean charges of an element differed by 0.01 e in the median, and by about 0.3 e at most, in perchlorates, where our DFT code's match a calculation with all the electrons."}, "notes": ["Sites are numbered by element in the order of the structure's list, and are given only where an element's atoms differ by 0.05 e or more.", "A Bader charge is not an oxidation state: in a salt it's usually smaller, and in an alloy it also counts how the atoms share the space.", "Our own script averages the atoms' charges, and gives any maximum of the density on a bond between two like atoms of a non-metal or metalloid to those atoms.", "Electrons between the atoms, as in an electride, count as an atom's unless the density has a maximum there."], "structure": {"cell": {"a": 15.189, "b": 3.485, "c": 11.941, "beta": 124.16}, "sites": [["Ca", "4i", 0.1426, 0, 0.2167], ["Ca", "4i", 0.3519, 0, 0.5226], ["Ca", "4i", 0.3543, 0, 0.0429], ["Mg", "4i", 0.1839, 0, 0.7449], ["N", "4i", 0.2449, 0, 0.124], ["N", "4i", 0.2528, 0, 0.63]], "relaxed_in": "r²SCAN+rVV10", "starting_structure": "a calculated one from the Alexandria database"}, "values": {"mean_charges_e": {"Ca": 1.1, "Mg": 1.13, "N": -2.22}, "charges_of_unlike_sites_e": {"Ca1": 1.0, "Ca2": 1.32, "Ca3": 0.98, "N1": -2.27, "N2": -2.16}, "mean_basin_volumes_Å3": {"Ca": 21.5, "Mg": 20.1, "N": 23.1}}, "ground_state": {"method": "r²SCAN+rVV10", "program": "our DFT code", "energy_above_hull_meV_per_atom": 60, "magnetic_order": "none"}, "run_times": {"this_property": ["Our DFT code, r²SCAN+rVV10 single point with Bader charges (12 atoms, 400 k-points): 14 s on 16 vCPUs (AMD EPYC)."]}}